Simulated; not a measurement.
{"formula": "NiAu5Zn6", "space_group": "Immm", "property": "orbital make-up of the electronic states", "method": {"name": "r²SCAN, with Löwdin's projections of the states", "program": "our DFT code", "known_error": "In our tests on 61 crystals, our DFT code and VASP agreed within 0.05 eV on a centre and 1 point on a share nine times in ten, but another choice of orbitals often changes a share by 10 to 60% of itself, and typically moves a centre by 0.1 eV, or by 0.3 for an early metal's d and 0.7 for a metal's p."}, "notes": ["Our DFT code projects the states on free atoms' orbitals, made orthogonal by Löwdin's method, and our own script averages over energy, so counts and shares are approximate.", "A shell's centre is the mean energy of the middle 80% of its filled states, over all its element's atoms, and its marks are the means around their 10% and 90% points. Its count includes its share of the bonds, so a formally empty shell has one too.", "In our tests against measurement (in arXiv:1505.05245 and arXiv:2007.11150), r²SCAN put the d states of Zn and Cd 1.6 to 3.2 eV too high.", "Energies are from the Fermi level, and states are counted down to −12 eV, or −17 for Zn 3d. A shell may have gaps between its marks, so its centre is a mean and needn't be a level. Weight in a distant band can pull a mark far out, and the centre too.", "Densities of states are of both spins, and are converged to about 5%, except beside narrow peaks and in dips. Those at the Fermi level are averaged over about 0.1 eV, so beside a steep edge they take in its tail.", "These states are calculated without spin–orbit coupling, which would split Au 5d."], "caution": "Some of these results are doubtful; see the notes after them.", "structure": {"cell": {"a": 4.392, "b": 6.177, "c": 13.242}, "sites": [["Ni", "2a", 0, 0, 0], ["Au", "2d", 0.5, 0, 0.5], ["Au", "4i", 0, 0, 0.3316], ["Au", "4j", 0.5, 0, 0.1724], ["Zn", "4h", 0, 0.2717, 0.5], ["Zn", "8l", 0, 0.2384, 0.1565]], "relaxed_in": "r²SCAN", "starting_structure": "a calculated one from the Alexandria database"}, "values": {"filled_shells": {"Ni 3d": {"electrons_per_atom": 9.1, "centre_eV": -1.49, "lower_mark_eV": -2.6, "upper_mark_eV": -0.7}, "Au 5d": {"electrons_per_atom": 9.8, "centre_eV": -5.17, "lower_mark_eV": -7.3, "upper_mark_eV": -3.7}, "Zn 3d": {"electrons_per_atom": 10.0, "centre_eV": -7.81, "lower_mark_eV": -8.3, "upper_mark_eV": -6.7}}, "states_at_the_fermi_level_per_eV_per_atom": 0.27, "mean_states_per_eV_per_atom_in_ranges_from_the_fermi_level": {"−1.5 to 0 eV": 0.49, "−0.3 to 0 eV": 0.32, "0 to 0.3 eV": 0.25, "0 to 1.5 eV": 0.22}, "shares_at_the_fermi_level_percent": {"Ni 3d": 19, "Au 5d": 9, "Zn 3d": 1, "the rest": 72}, "states_at_the_fermi_level_per_eV_per_atom_of_its_element": {"Ni 3d": 0.61, "Au 5d": 0.056, "Zn 3d": 0.005}}, "ground_state": {"method": "r²SCAN", "program": "our DFT code", "energy_above_hull_meV_per_atom": 32, "magnetic_order": "none"}, "notes_on_the_results": {"notes": ["Within 1.5 eV of the Fermi level the density of states, per eV and atom and averaged over about 0.1 eV, is highest (1.24) at the lower end of that range. Within 1.5 eV of the Fermi level it is lowest (0.19) at +1.35 eV.", "The rest of the states lies in shells that aren't named, such as most elements' outer s, or in no orbital, as between the atoms. At the Fermi level it is so large that the named shells are a poor description. Most metals' empty p shells aren't projected on, so their neighbours' counts and shares take in part of that weight.", "The remaining notes are on the crystal's structure and ground state.", "The crystal's relaxation began in space group C2/m with 12 atoms in the primitive cell, and ended within 0.03 Å of the higher symmetry of space group Immm."]}, "run_times": {"this_property": ["Our DFT code, r²SCAN single point with density of states (12 atoms, 441 k-points, 2,304-point k-mesh for the density of states): 68 s on 16 vCPUs (AMD EPYC)."]}}